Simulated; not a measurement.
{"formula": "Ga3O3N", "space_group": "P-6", "property": "spin–orbit splittings at the band edges", "method": {"name": "r²SCAN with spin–orbit coupling", "program": "dft", "known_error": "In our tests on 11 semiconductors with no atom heavier than tellurium, r²SCAN's split-off energies were typically 5% under the measured ones (in Carrier and Wei, arXiv:cond-mat/0403409), while its gaps are usually too narrow, and its spin splittings have had only one test against measurement (Sakano et al., arXiv:1205.3005)."}, "notes": ["The bands, and so the gap, were made self-consistent with spin–orbit coupling, with no atom moved.", "The remaining notes are on the crystal's structure and ground state.", "The gap in r²SCAN is typically 20 to 30% too narrow, by our tests."], "caution": "The crystal's structure or ground state is in some doubt; see the notes after the results.", "values": {"r²SCAN_gap_without_the_coupling_eV": 1.67, "r²SCAN_gap_with_the_coupling_eV": 1.67, "valence_top_at": "Γ", "conduction_bottom_at": "Γ", "valence_spin_splitting_meV": 0, "valence_spin_splitting_coefficient_α_eV_Å": "under 0.05", "conduction_spin_splitting_meV": 0, "conduction_spin_splitting_coefficient_α_eV_Å": "under 0.05"}, "structure": {"cell": {"a": 8.145, "c": 6.294}, "sites": [["Ga", "3j", 0.2621, 0.0998, 0], ["Ga", "3k", 0.2551, 0.0966, 0.5], ["Ga", "6l", 0.0709, 0.5721, 0.244], ["O", "1a", 0, 0, 0], ["O", "2h", "1/3", "2/3", 0.2698], ["O", "3k", 0.3784, 0.3653, 0.5], ["O", "6l", 0.3347, 0.027, 0.253], ["N", "1b", 0, 0, 0.5], ["N", "3j", 0.0036, 0.6452, 0]], "relaxed_in": "r²SCAN", "starting_structure": "a calculated one from the Alexandria database"}, "ground_state": {"method": "r²SCAN", "program": "dft", "energy_above_hull_meV_per_atom": 72, "magnetic_order": "none"}, "notes_on_the_results": {"notes": ["Without the coupling, neither edge is a threefold level that lies clear of the other bands, so no split-off energy is given.", "Spins at the valence edge: the band's two branches lie within 1 meV of each other. Near Γ they have no splitting that is linear in k, or one with a coefficient under 0.05 eV Å.", "Spins at the conduction edge: the band's two branches lie within 1 meV of each other. Near Γ they have no splitting that is linear in k, or one with a coefficient under 0.05 eV Å.", "The remaining notes are on the crystal's structure and ground state.", "Another structure of this formula, one from the Materials Project in space group R-3m, lies 23 meV per atom below the crystal."]}, "run_times": {"this_property": ["r²SCAN+SOC single point with band energies (28 atoms, 36 k-points, with a search for the band edges over many further k-points): 73 s on 16 vCPUs (AMD EPYC)."]}}